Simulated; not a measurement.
{"formula": "Zn2GeSiN4", "space_group": "I-4", "property": "point defect", "of": {"defect": "N vacancy"}, "method": {"name": "DD-RSH-CAM supercell at one k-point, with the atoms held where r²SCAN left them after a search in PBEsol, and corrected for its size", "program": "VASP 6.6.1, with our DFT code for the band gap and the permittivities, and pydefect 0.10.1 for the correction", "known_error": "Seven anion vacancies' levels were 0.2 eV from measured ones on average."}, "notes": ["Charges from +3 to −1 were calculated, in a supercell of 80 atoms whose images lie 9.6 Å apart. There, at one mean-value k-point, away from Γ, VASP relaxed 13 defect structures with PBEsol, and then, with r²SCAN, the best at each charge that the defect held. A relaxation stops, often at its first step in the second functional, once it is predicted to gain under 4 meV more in the first or 8 meV in the second, and that gain is counted. One that runs out of steps may have up to 50 meV left. The size correction (after Kumagai and Oba) uses a static permittivity of 9.5 to 9.8 by axis.", "The remaining notes are on the crystal's structure and ground state.", "The gap in r²SCAN is typically 20 to 30% too narrow, by our tests."], "caution": "Some of these results are doubtful; see the notes after them.", "values": {"host_band_gap_eV": 4.59, "stable_charges": [3, 1, 0, -1], "further_charges_may_be_stable": true, "transition_levels": [{"charges": "+3/+1", "above_valence_band_eV": 1.09, "below_conduction_band_eV": 3.5}, {"charges": "+1/0", "above_valence_band_eV": 3.57, "below_conduction_band_eV": 1.01}, {"charges": "0/-1", "above_valence_band_eV": 4.06, "below_conduction_band_eV": 0.53}]}, "structure": {"cell": {"a": 4.496, "c": 8.515}, "sites": [["Zn", "2a", 0, 0, 0], ["Zn", "2c", 0, 0.5, 0.25], ["Ge", "2b", 0, 0, 0.5], ["Si", "2d", 0, 0.5, 0.75], ["N", "8g", 0.2059, 0.2607, 0.6299]], "relaxed_in": "r²SCAN", "starting_structure": "a calculated one from the Open Quantum Materials Database"}, "ground_state": {"method": "r²SCAN", "program": "our DFT code", "energy_above_hull_meV_per_atom": 9, "magnetic_order": "none"}, "notes_on_the_results": {"notes": ["VASP then ran DD-RSH-CAM on five of the defect's structures and on the perfect cell, with the atoms held. Those are the states that were stable in r²SCAN or might become so, and the hybrid hasn't tested any other charge. The valence-band top is the perfect cell's highest level, moved by r²SCAN's step from its k-point to the true top, and the gap of 4.6 eV is DD-RSH-CAM's by our DFT code. DD-RSH-CAM's share of exact exchange falls from 100% at short range to 19% at long range, which is the inverse of the crystal's electronic permittivity, and is half way between at 0.3 Å.", "As the Fermi level rises through the gap, the defect's charge goes from +3 to +1, then 0, then −1. (+3/+1) lies 1.09 eV above the valence-band top and 3.50 eV below the conduction-band bottom. It takes more than one electron at once, but there the charge +2 lies 0.02 eV higher, so near that a negative U isn't shown. (+1/0) lies 3.57 eV above the valence-band top and 1.01 eV below the conduction-band bottom. (0/−1) lies 4.06 eV above the valence-band top and 0.53 eV below the conduction-band bottom.", "Counting from the valence-band top, the study from r²SCAN's energies, in HSE06's gap of 4.0 eV, has (+3/+2) at 0.59 eV; (+2/+1) at 0.62 eV; (+1/0) at 3.13 eV; (0/−1) at 3.57 eV. That puts (+3/+2) 3.41 eV, (+2/+1) 3.38 eV, (+1/0) 0.87 eV and (0/−1) 0.43 eV below HSE06's conduction-band bottom.", "At a charge of +3, its nearest Si (at first 1.75 Å away) moves about 0.45 Å outwards, its nearest Ge (at first 1.86 Å away) moves about 0.4 Å outwards, and its 2 nearest Zn (at first 2.04 Å away) move about 0.3 Å outwards. At a charge of +1, its nearest Si (at first 1.75 Å away) moves about 0.1 Å outwards, its nearest Ge (at first 1.86 Å away) moves about 0.15 Å inwards, and its 2 nearest Zn (at first 2.04 Å away) move about 0.1 Å outwards. At a charge of 0, with one unpaired electron and 60% of the atoms' spin on one Ge, one Si and one N, its nearest Si (at first 1.75 Å away) moves about 0.05 Å outwards, its nearest Ge (at first 1.86 Å away) moves about 0.05 Å inwards, and its 2 nearest Zn (at first 2.04 Å away) move about 0.1 Å inwards. At a charge of −1, its nearest Si (at first 1.75 Å away) moves by under 0.05 Å on average, its nearest Ge (at first 1.86 Å away) moves about 0.05 Å inwards, and its 2 nearest Zn (at first 2.04 Å away) move about 0.25 Å inwards.", "At a charge of +1, DD-RSH-CAM leaves a force of 0.9 eV/Å, net of any in the perfect cell, on an atom, so that state might gain up to some tenths of an eV by relaxing.", "Another form of this crystal is 4 meV per atom lower, so this one may be unstable to a distortion that this supercell can't hold."]}, "run_times": {"this_property": ["Our DFT code, r²SCAN DFPT permittivity and Born charges with their ground state (8 atoms, 5×5×5 k-mesh, further k-points of its own for the field's response): 27 s on 4 vCPUs (AMD EPYC).", "Our DFT code, RPA@r²SCAN dielectric matrix at one q-point with its ground state (8 atoms, 9 k-points, 772 empty bands, 150 eV screening cutoff): 15 s on 4 vCPUs (AMD EPYC).", "Our DFT code, DD-RSH-CAM single point (8 atoms, 75 k-points): 12 s on 16 vCPUs (AMD EPYC).", "Our DFT code, DD-RSH-CAM's screened stand-in single point with band energies (8 atoms, 75 k-points, bands at 3 k-points): 29 s on 16 vCPUs (AMD EPYC).", "Our DFT code, r²SCAN single point (8 atoms, 5×5×5 k-mesh): 5 s on 4 vCPUs (AMD EPYC).", "Our DFT code, HSE06 single point with band energies (8 atoms, 75 k-points, bands at 3 k-points): 25 s on 16 vCPUs (AMD EPYC).", "Our DFT code, r²SCAN single point with band energies (8 atoms, 245 k-points, bands at 4 k-points): 7 s on 4 vCPUs (AMD EPYC).", "Our DFT code, r²SCAN DFPT Γ-point phonons, permittivity and Born charges with their ground state (8 atoms, 5×5×5 k-mesh, further k-points of its own for the field's response): 21 s on 16 vCPUs (Intel Xeon).", "pydefect, finite-size charge corrections, 18 runs: 2 to 3 s each on 4 vCPUs (AMD EPYC), summing to 48 s.", "Its runs, timed or not, include those on the perfect crystal, and the semilocal search for the defect's structures."]}}